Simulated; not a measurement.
{"formula": "La3Co3In", "space_group": "Cmcm", "property": "relaxed structure and formation energy", "method": {"name": "r²SCAN", "program": "dft", "known_error": "On magnetic metals in our tests, it missed measured formation enthalpies by 0.08 eV per atom and volumes by 2% on average. Its competing phases and elements may have used any of our builds. Put on one zero, their energies agreed within 0.13 meV per atom in nine of ten, but about one magnetic run in fifty ended in another state."}, "notes": ["The hull is built from a list of measured and predicted phases of these elements, in the same method. Most of those were relaxed by a learned potential and then loosely by DFT, which in a few left the potential's cell as it was.", "In our tests the cohesive energies of 22 transition metals missed by 0.4 eV per atom on average, and a compound carries its elements' errors in proportion.", "The states at the Fermi level are averaged over about 0.1 eV.", "A label such as La1 counts that element's sites, in the structure's order.", "The formation energy is relative to double hcp La, ferromagnetic fcc Co (lower in r²SCAN than its usual form) and tetragonal In.", "Our list of phases has no other structure of this formula, so none was compared.", "r²SCAN puts the magnetic metals Cr, Fe and Co too low in energy beside many of their compounds, so one that has been made can seem unstable, most of all where that element is among its competing phases. In our tests, the formation energies of CoSb, Co₂P, Zr₂Co, HfCo₂, FeGe, FeSi and Cr₃Si lay about 0.1 to 0.2 eV per atom above measured ones, but those of Pt's alloys with Cr or Fe (CrPt₃, FePt, FePt₃ and Fe₃Pt) lay about as far below.", "r²SCAN can give a metal moments that are too large, or that the real one lacks, and can choose the wrong order."], "structure": {"cell": {"a": 4.406, "b": 10.717, "c": 13.719}, "sites": [["La", "4c", 0, 0.001, 0.25], ["La", "8f", 0, 0.289, 0.1032], ["Co", "4c", 0, 0.686, 0.25], ["Co", "8f", 0, 0.4134, 0.6053], ["In", "4a", 0, 0, 0]], "relaxed_in": "r²SCAN", "before_relaxation": {"source": "a guess, made by putting other elements into a known structure and scaling its cell", "space_group": "Cmcm", "cell": {"a": 4.253, "b": 10.494, "c": 13.504}, "sites": [["La", "4c", 0, 0.0017, 0.25], ["La", "8f", 0, 0.289, 0.1041], ["Co", "4c", 0, 0.6912, 0.25], ["Co", "8f", 0, 0.4286, 0.5886], ["In", "4a", 0, 0, 0]]}}, "values": {"formation_energy_eV_per_atom": -0.1, "energy_above_hull_meV_per_atom": 142, "cohesive_energy_eV_per_atom": 4.15, "band_gap_eV": 0.0, "states_at_fermi_level_per_eV_per_atom": 0.73, "unenhanced_sommerfeld_coefficient_mJ_per_K2_per_mol_of_atoms": 1.73, "density_g_per_cm3": 7.26, "volume_Å3_per_atom": 23.14, "magnetic_order": "antiferromagnetic", "kind_of_order_is_decided_in_this_method": true, "net_moment_μB_per_formula_unit": 0.0, "dimensions_of_bonding": 3, "is_polar": false, "nearest_neighbours_Å": {"Co–Co": 2.25, "Co–In": 2.79, "La–Co": 2.96}, "neighbours": {"La1": "7 Co (2 at 2.96, 4 at 3.10 and 1 at 3.38 Å), 2 In at 3.43 Å and 6 La (2 at 3.69 and 4 at 3.75 Å)", "La2": "6 Co at 3.09 to 3.19 Å, 3 In (1 at 3.41 and 2 at 3.46 Å) and 6 La at 3.68 to 4.03 Å", "Co1": "2 Co at 2.25 Å (124° apart) and 7 La (2 at 2.96, 4 at 3.18 and 1 at 3.38 Å)", "Co2": "1 Co at 2.25 Å, 2 In at 2.79 Å and 6 La at 3.09 to 3.19 Å", "In": "4 Co at 2.79 Å and 8 La (2 at 3.41, 2 at 3.43 and 4 at 3.46 Å)"}, "lowest_mixture_of_other_formulas": [{"formula": "La8CoIn3", "space_group": "P6_3mc", "share_of_atoms": 0.571, "formation_energy_eV_per_atom": -0.41, "structure_is_by_analogy": true}, {"formula": "LaCo13", "space_group": "Fm-3c", "share_of_atoms": 0.333, "formation_energy_eV_per_atom": -0.012, "structure_is_from": "the Materials Project"}, {"formula": "LaCo3", "space_group": "R-3m", "share_of_atoms": 0.095, "formation_energy_eV_per_atom": -0.036, "structure_is_from": "Alexandria"}], "energy_above_that_mixture_meV_per_atom": 142}, "notes_on_the_results": {"notes": ["DFT reaches this structure both by itself and after a learned potential has taken the relaxation's first steps. No distortion of lower symmetry was looked for, except any that an order of spins or orbitals brings, so the crystal may be unstable against one."]}, "run_times": {"relaxation_and_ground_state": ["The learned potential PET-OMat, first guess at the structure, which DFT may not use (14 atoms): 11 s on 4 vCPUs (AMD EPYC).", "r²SCAN single point, 7 runs (14 atoms): from 27 s (120 k-points, light settings) to 86 s (96 k-points, spin-polarised, light settings) on 4 vCPUs (Intel Xeon), summing to 6.7 min.", "r²SCAN single point, 29 runs (spin-polarised): from 11 s (14 atoms, 120 k-points, light settings) to 3.9 min (28 atoms, 64 k-points, light settings) on 16 vCPUs, summing to 18 min.", "r²SCAN relaxation, 3 runs (spin-polarised): from 16 s (14 atoms, 54 k-points, 6 steps) to 3.5 min (28 atoms, 72 k-points, 11 steps) on 16 vCPUs (AMD EPYC), summing to 4.4 min.", "r²SCAN single point with band energies (28 atoms, 144 k-points, bands at 85 k-points, spin-polarised): 84 s on 16 vCPUs (AMD EPYC).", "Together these used 6.8 vCPU-hours."]}}